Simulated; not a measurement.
{"material": "amorphous SiO₂/largely crystalline HfO₂ with an oxide layer of 75% Zr and 25% La", "family": "dipole layers between amorphous silica and largely crystalline hafnia", "design": {"dopant": "La", "codopant": "Zr", "share": 75}, "added_cations_1e14_per_cm2": {"La": 1.81, "Zr": 5.44}, "method": "Learned potentials made this structure. NEP89 quenched the two films, and PET-MAD relaxed them, and then, with every mass set to 25 u, melted the middle of the stack at 5000 K, held it at 3200 K for 4.5 ps, cooled it to 1400 K in 9 ps and then to 100 K, and relaxed it. r²SCAN at 500 eV (PAW, Γ point, dipole correction) then relaxed it for up to 12 steps, towards 0.12 eV/Å. Atoms tagged 0 stayed where the potentials put them, and those tagged 2 moved as one body. The undoped stacks' and crystalline oxides' values were calculated beforehand in the DFT code, with the same PAW files. A threshold shift is the vacuum step of a blank, which is the same stack with a layer of HfO₂, less this stack's.", "check_against_measurements": "This method missed its check: for six elements, differences between mean shifts were 0.32 V off, where 0.25 was allowed and predicting no change gives 0.44. That supports a large change's direction, and not its size. The other quantities are unchecked. No measured shift was compared for Zr.", "limits": "There is no silicon channel, gate metal or fixed charge, and the layer was put at the interface by hand. The potentials have no explicit long-range electrostatics. PET-MAD's energies favour large dipoles more than r²SCAN's do, so it probably exaggerates differences between layers. The slab's free faces can set its gap. The melt's height is fixed by an assumed volume for each oxide, which the added thickness mostly repeats.", "note": "This is one small glass. Its step scatters from glass to glass by 0.6 to 1.2 V, depending on the layer, so only the mean of many is a prediction. A state's shares are as the DFT code divides it among the atoms, and another division would give other shares.", "zero_of_the_shifts": "The blank only adds HfO₂ to HfO₂, which should shift nothing, yet its vacuum step lies 0.26 ± 0.05 V from that of the stack with no layer, for an unknown cause. So the zero of these shifts is unsure by about that much, and those from the blank were mostly more negative than the measured ones. This layer's mean shift is negative from the blank and positive from the stack with no layer, so the calculation doesn't show which way it moves a threshold.", "threshold_shift_of_all_cells_V": {"mean": -0.254, "standard_error": 0.067, "cells": 128, "mean_from_the_stack_with_no_layer": 0.01}, "r2SCAN": {"vacuum_step_hafnia_less_silica_eV": -1.087, "slab_gap_eV": 3.843, "highest_filled_state_shares": {"O": 0.95, "Si": 0.0, "Hf": 0.04, "Zr": 0.0, "La": 0.0}, "lowest_empty_state_shares": {"O": 0.34, "Si": 0.01, "Hf": 0.09, "Zr": 0.56, "La": 0.0}, "threshold_shift_V": -0.282, "largest_force_left_eV_per_angstrom": 0.085, "dopants": {"La": {"effective_coordination_number": 5.58, "oxygen_bond_angstrom": 2.44, "share_of_its_oxygens_on_Si": 0.0, "share_of_its_oxygens_on_Hf": 0.91}, "Zr": {"effective_coordination_number": 4.77, "oxygen_bond_angstrom": 2.053, "share_of_its_oxygens_on_Si": 0.28, "share_of_its_oxygens_on_Hf": 0.72}}, "Si_O_Si_bridges": 41, "oxygens_on_one_Si": 14, "O_O_bonds": 0}, "structure_from_the_learned_potentials": {"cell_angstrom": [10.5, 10.5, 29.0], "elements": "O O Si O O O O Si Si O O Si O O O Si O O Si Si Si O O Si O O O Si O O Si Si O O O O O Si Si O O O Si Si O O Si O O Si O O O O O O O O O Si O Si Si O O O O Si Si O O Si Hf O O O Hf Hf O O O Hf O Hf O Hf Hf O O Hf Hf O O O O Hf O O O O Hf Hf O Hf Hf O O O O O O O O O Hf Hf Hf Hf O O O O O Hf O O Hf O O O O Hf O O O Hf Hf O O O Hf O O O Zr O O O O O Zr O La Zr Zr O O O La Zr O O O O Zr O O", "tags": "10001011101011000110110111110011001110110101000100010101111001010000100011221212111121222222212221121212211211221112122212211111111212221122122111111111111111111111111", "positions_angstrom": [[9.881, 2.909, 13.049], [0.514, 7.755, 7.967], [7.578, 5.099, 6.005], [5.448, 2.96, 7.359], [9.909, 0.132, 11.028], [6.96, 9.418, 5.788], [10.32, 10.389, 13.538], [9.365, 7.307, 15.887], [2.583, 0.563, 9.371], [1.35, 4.02, 5.421], [2.735, 10.487, 10.888], [0.034, 3.964, 6.405], [1.25, 1.451, 9.462], [4.519, 9.948, 12.641], [3.249, 5.728, 5.651], [6.077, 6.374, 8.259], [7.47, 6.648, 5.431], [9.71, 6.416, 9.531], [10.213, 1.286, 9.945], [3.808, 7.034, 6.415], [5.625, 2.678, 11.075], [6.854, 3.264, 12.015], [5.039, 7.69, 5.586], [10.482, 3.659, 11.718], [10.326, 8.094, 11.731], [9.854, 2.794, 10.484], [6.355, 1.326, 10.494], [4.958, 6.834, 11.146], [6.71, 7.757, 7.692], [0.316, 5.029, 7.597], [6.341, 10.45, 9.661], [3.967, 9.48, 11.211], [4.504, 6.445, 7.789], [2.979, 3.756, 7.492], [0.178, 7.753, 15.031], [4.927, 9.71, 9.91], [1.69, 5.916, 16.147], [4.164, 3.02, 8.316], [9.624, 6.705, 11.108], [2.847, 8.072, 14.908], [4.05, 3.232, 5.168], [1.728, 6.011, 9.725], [5.555, 2.891, 5.753], [9.764, 9.596, 12.278], [9.461, 0.794, 8.599], [3.743, 1.508, 8.725], [9.966, 0.881, 7.07], [7.353, 9.301, 10.26], [0.534, 10.145, 6.757], [2.902, 4.169, 5.901], [2.411, 9.718, 8.496], [5.892, 6.434, 9.868], [6.595, 4.036, 5.241], [4.5, 2.301, 12.189], [0.008, 2.388, 6.793], [1.599, 3.733, 11.722], [5.913, 7.774, 12.099], [3.636, 7.858, 11.057], [8.151, 9.265, 12.674], [0.559, 6.25, 8.608], [9.084, 4.483, 5.839], [7.339, 8.348, 11.577], [1.488, 8.949, 7.411], [4.864, 3.477, 9.794], [8.576, 0.774, 6.259], [6.12, 1.372, 5.578], [6.996, 5.216, 7.54], [7.029, 0.372, 6.514], [1.635, 6.999, 14.852], [2.605, 8.134, 6.525], [6.599, 0.377, 8.138], [6.583, 7.89, 6.068], [2.27, 5.587, 11.631], [3.085, 8.865, 20.198], [6.497, 5.51, 23.824], [1.578, 0.262, 22.018], [3.531, 4.01, 19.575], [2.689, 9.009, 22.3], [7.122, 4.545, 14.582], [9.355, 3.76, 21.819], [9.619, 2.993, 18.032], [0.034, 4.335, 16.76], [1.767, 6.223, 13.436], [8.617, 1.558, 16.813], [4.055, 2.012, 23.788], [1.694, 6.647, 18.413], [0.102, 0.258, 23.405], [4.108, 0.263, 21.824], [9.303, 2.011, 23.779], [2.692, 2.012, 22.308], [7.939, 5.509, 22.296], [9.302, 5.514, 23.775], [6.498, 9.005, 23.824], [10.38, 5.724, 18.399], [1.246, 2.01, 23.832], [5.353, 0.256, 23.409], [4.105, 3.759, 21.824], [1.407, 0.318, 19.014], [1.413, 3.229, 15.648], [6.824, 3.757, 22.017], [4.621, 7.378, 19.808], [5.352, 7.257, 23.402], [0.489, 8.02, 19.417], [5.353, 3.758, 23.41], [7.941, 2.009, 22.301], [8.137, 5.644, 20.211], [2.619, 5.79, 20.132], [1.575, 3.76, 22.018], [5.116, 5.298, 19.722], [3.741, 10.481, 17.541], [9.352, 7.258, 21.812], [6.825, 0.258, 22.014], [9.369, 2.91, 15.486], [7.975, 7.786, 15.163], [5.208, 1.454, 16.995], [0.1, 3.76, 23.407], [0.385, 1.572, 14.546], [2.689, 5.511, 22.302], [1.244, 5.512, 23.826], [9.356, 0.263, 21.817], [5.628, 9.033, 19.483], [4.103, 7.257, 21.818], [6.498, 2.006, 23.828], [3.543, 0.216, 19.57], [7.894, 1.834, 20.19], [2.825, 2.126, 20.183], [7.155, 0.003, 19.365], [10.402, 0.487, 16.223], [5.397, 1.14, 19.128], [9.343, 5.692, 15.903], [3.789, 7.209, 17.998], [0.1, 7.259, 23.399], [8.144, 8.878, 20.122], [1.572, 7.26, 22.007], [4.055, 9.008, 23.774], [7.939, 9.008, 22.294], [3.78, 8.679, 16.52], [1.787, 8.442, 17.247], [6.823, 7.259, 22.007], [1.247, 9.006, 23.824], [9.171, 7.184, 19.478], [9.304, 9.01, 23.769], [4.053, 5.512, 23.779], [9.12, 0.348, 18.502], [3.256, 4.063, 16.265], [4.348, 3.207, 17.874], [8.084, 6.93, 11.427], [2.177, 1.164, 13.943], [5.016, 10.462, 15.298], [7.588, 1.109, 14.791], [6.458, 6.052, 15.801], [2.126, 4.41, 18.066], [7.004, 4.008, 19.084], [4.053, 1.128, 13.707], [0.333, 9.636, 17.849], [6.912, 2.545, 17.183], [10.136, 5.292, 11.788], [6.995, 10.434, 17.15], [10.372, 1.861, 19.946], [7.835, 3.005, 13.777], [4.294, 2.438, 15.418], [7.029, 5.762, 17.567], [9.316, 8.05, 17.375], [4.238, 5.527, 11.735], [6.863, 9.597, 15.294], [4.568, 5.393, 15.733], [5.638, 8.062, 15.963]]}, "structure_after_r2SCAN": {"cell_angstrom": [10.5, 10.5, 29.0], "elements": "O O Si O O O O Si Si O O Si O O O Si O O Si Si Si O O Si O O O Si O O Si Si O O O O O Si Si O O O Si Si O O Si O O Si O O O O O O O O O Si O Si Si O O O O Si Si O O Si Hf O O O Hf Hf O O O Hf O Hf O Hf Hf O O Hf Hf O O O O Hf O O O O Hf Hf O Hf Hf O O O O O O O O O Hf Hf Hf Hf O O O O O Hf O O Hf O O O O Hf O O O Hf Hf O O O Hf O O O Zr O O O O O Zr O La Zr Zr O O O La Zr O O O O Zr O O", "tags": "10001011101011000110110111110011001110110101000100010101111001010000100011221212111121222222212221121212211211221112122212211111111212221122122111111111111111111111111", "positions_angstrom": [[9.873, 2.894, 12.872], [0.514, 7.755, 7.967], [7.578, 5.099, 6.005], [5.448, 2.96, 7.359], [9.853, 0.216, 11.015], [6.96, 9.418, 5.788], [10.314, 10.399, 13.475], [9.279, 7.345, 15.595], [2.591, 0.559, 9.372], [1.35, 4.02, 5.421], [2.773, 10.472, 10.884], [0.034, 3.964, 6.405], [1.261, 1.443, 9.477], [4.674, 9.983, 12.509], [3.249, 5.728, 5.651], [6.077, 6.374, 8.259], [7.47, 6.648, 5.431], [9.714, 6.417, 9.518], [10.21, 1.329, 9.915], [3.808, 7.034, 6.415], [5.663, 2.735, 10.978], [6.93, 3.351, 11.794], [5.039, 7.69, 5.586], [10.48, 3.699, 11.592], [10.3, 8.154, 11.649], [9.86, 2.872, 10.331], [6.293, 1.307, 10.466], [4.999, 6.811, 11.159], [6.71, 7.757, 7.692], [0.316, 5.029, 7.597], [6.321, 10.431, 9.642], [4.013, 9.456, 11.149], [4.504, 6.445, 7.789], [2.979, 3.756, 7.492], [0.076, 7.808, 14.723], [4.912, 9.658, 9.802], [1.619, 6.019, 15.887], [4.164, 3.02, 8.316], [9.63, 6.732, 11.086], [2.742, 8.204, 14.608], [4.05, 3.232, 5.168], [1.767, 6.018, 9.664], [5.555, 2.891, 5.753], [9.739, 9.635, 12.223], [9.461, 0.794, 8.599], [3.743, 1.508, 8.725], [9.966, 0.881, 7.07], [7.329, 9.287, 10.249], [0.534, 10.145, 6.757], [2.902, 4.169, 5.901], [2.411, 9.718, 8.496], [5.918, 6.437, 9.867], [6.595, 4.036, 5.241], [4.529, 2.425, 12.091], [0.008, 2.388, 6.793], [1.597, 3.729, 11.608], [5.938, 7.739, 12.129], [3.68, 7.832, 11.038], [8.123, 9.31, 12.641], [0.559, 6.25, 8.608], [9.084, 4.483, 5.839], [7.337, 8.344, 11.568], [1.488, 8.949, 7.411], [4.865, 3.537, 9.736], [8.576, 0.774, 6.259], [6.12, 1.372, 5.578], [6.996, 5.216, 7.54], [7.029, 0.372, 6.514], [1.556, 7.101, 14.608], [2.605, 8.134, 6.525], [6.599, 0.377, 8.138], [6.583, 7.89, 6.068], [2.335, 5.556, 11.53], [2.985, 8.904, 19.85], [6.403, 5.565, 23.484], [1.484, 0.317, 21.678], [3.431, 4.074, 19.26], [2.595, 9.064, 21.96], [7.026, 4.585, 14.378], [9.261, 3.815, 21.48], [9.554, 3.064, 17.777], [-0.019, 4.405, 16.502], [1.727, 6.266, 13.233], [8.566, 1.612, 16.579], [3.961, 2.067, 23.449], [1.615, 6.746, 18.114], [0.009, 0.313, 23.066], [4.014, 0.317, 21.484], [9.21, 2.066, 23.44], [2.598, 2.066, 21.969], [7.845, 5.564, 21.957], [9.208, 5.569, 23.436], [6.405, 9.06, 23.485], [10.31, 5.797, 18.104], [1.152, 2.065, 23.492], [5.26, 0.311, 23.069], [4.012, 3.814, 21.485], [1.339, 0.378, 18.712], [1.365, 3.308, 15.368], [6.73, 3.812, 21.678], [4.542, 7.436, 19.482], [5.258, 7.312, 23.063], [0.382, 8.095, 19.112], [5.259, 3.813, 23.07], [7.847, 2.064, 21.962], [8.056, 5.695, 19.883], [2.531, 5.865, 19.802], [1.481, 3.815, 21.679], [5.014, 5.36, 19.416], [3.653, 10.55, 17.243], [9.259, 7.313, 21.473], [6.731, 0.313, 21.675], [9.308, 2.978, 15.258], [7.877, 7.804, 14.892], [5.14, 1.52, 16.727], [0.006, 3.814, 23.068], [0.384, 1.644, 14.352], [2.595, 5.566, 21.963], [1.151, 5.567, 23.486], [9.263, 0.318, 21.478], [5.535, 9.093, 19.164], [4.009, 7.312, 21.479], [6.404, 2.061, 23.489], [3.442, 0.269, 19.261], [7.794, 1.91, 19.859], [2.729, 2.191, 19.852], [7.068, 0.063, 19.066], [10.369, 0.598, 16.025], [5.305, 1.193, 18.83], [9.292, 5.734, 15.617], [3.713, 7.272, 17.67], [0.006, 7.314, 23.06], [8.038, 8.917, 19.791], [1.478, 7.315, 21.668], [3.961, 9.062, 23.435], [7.845, 9.063, 21.955], [3.695, 8.76, 16.23], [1.702, 8.521, 16.946], [6.729, 7.314, 21.667], [1.153, 9.061, 23.485], [9.067, 7.239, 19.144], [9.21, 9.065, 23.43], [3.96, 5.567, 23.44], [9.058, 0.392, 18.251], [3.202, 4.146, 15.973], [4.304, 3.3, 17.588], [8.095, 6.936, 11.43], [2.147, 1.184, 13.715], [4.964, 10.558, 15.082], [7.514, 1.17, 14.534], [6.36, 6.153, 15.499], [2.038, 4.468, 17.751], [6.9, 4.076, 18.767], [4.025, 1.178, 13.512], [0.243, 9.694, 17.583], [6.853, 2.588, 16.902], [10.125, 5.308, 11.746], [6.96, 10.476, 16.867], [10.312, 1.927, 19.665], [7.807, 3.06, 13.607], [4.227, 2.518, 15.157], [6.941, 5.903, 17.271], [9.238, 8.107, 17.063], [4.295, 5.498, 11.741], [6.8, 9.66, 14.987], [4.465, 5.502, 15.412], [5.543, 8.158, 15.632]]}, "run_times": ["melt and quench of 2 cells with the learned potential PET-MAD, 64 runs (167 atoms): 2,457 to 5,868 s each on 4 vCPUs (AMD EPYC, Intel Xeon).", "r²SCAN relaxation, 128 runs (167 atoms): 83 to 925 s each on 16 vCPUs (AMD EPYC, Intel Xeon).", "HSE06 single point, 4 runs (167 atoms): 431 to 597 s each on 16 vCPUs (AMD EPYC)."]}